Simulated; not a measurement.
{"formula": "Mg3Pd2Ga3", "space_group": "Cmcm", "property": "orbital make-up of the electronic states", "method": {"name": "r²SCAN, with Löwdin's projections of the states", "program": "our DFT code", "known_error": "In our tests on 61 crystals, our DFT code and VASP agreed within 0.05 eV on a centre and 1 point on a share nine times in ten, but another choice of orbitals often changes a share by 10 to 60% of itself, and typically moves a centre by 0.1 eV, or by 0.3 for an early metal's d and 0.7 for a metal's p."}, "notes": ["Our DFT code projects the states on free atoms' orbitals, made orthogonal by Löwdin's method, and our own script averages over energy, so counts and shares are approximate.", "A shell's centre is the mean energy of the middle 80% of its filled states, over all its element's atoms, and its marks are the means around their 10% and 90% points. Its count includes its share of the bonds, so a formally empty shell has one too.", "Energies are from the Fermi level, and states are counted down to −12 eV, or −17 for Ga 4s and Ga 4p. A shell may have gaps between its marks, so its centre is a mean and needn't be a level. Weight in a distant band can pull a mark far out, and the centre too.", "Densities of states are of both spins, and are converged to about 5%, except beside narrow peaks and in dips. Those at the Fermi level are averaged over about 0.1 eV, so beside a steep edge they take in its tail.", "The rest of the states lies in shells that aren't named, such as most elements' outer s, or in no orbital, as between the atoms. Most metals' empty p shells aren't projected on, so their neighbours' counts and shares take in part of that weight."], "structure": {"cell": {"a": 4.231, "b": 9.791, "c": 13.723}, "sites": [["Mg", "4c", 0, 0.1541, 0.25], ["Mg", "8f", 0, 0.425, 0.1104], ["Pd", "8f", 0, 0.2875, 0.6065], ["Ga", "4c", 0, 0.8685, 0.25], ["Ga", "8f", 0, 0.1203, 0.0384]], "relaxed_in": "r²SCAN", "starting_structure": "a calculated one from the Alexandria database"}, "values": {"filled_shells": {"Pd 4d": {"electrons_per_atom": 9.4, "centre_eV": -3.65, "lower_mark_eV": -4.9, "upper_mark_eV": -2.3}, "Ga 4s": {"electrons_per_atom": 1.4, "centre_eV": -6.45, "lower_mark_eV": -8.9, "upper_mark_eV": -1.6}, "Ga 4p": {"electrons_per_atom": 2.7, "centre_eV": -2.9, "lower_mark_eV": -6.3, "upper_mark_eV": -0.5}}, "states_at_the_fermi_level_per_eV_per_atom": 0.32, "mean_states_per_eV_per_atom_in_ranges_from_the_fermi_level": {"−1.5 to 0 eV": 0.38, "−0.3 to 0 eV": 0.35, "0 to 0.3 eV": 0.3, "0 to 1.5 eV": 0.3}, "shares_at_the_fermi_level_percent": {"Ga 4p": 62, "Pd 4d": 12, "Ga 4s": 9, "the rest": 18}, "states_at_the_fermi_level_per_eV_per_atom_of_its_element": {"Pd 4d": 0.15, "Ga 4s": 0.075, "Ga 4p": 0.53}}, "ground_state": {"method": "r²SCAN", "program": "our DFT code", "energy_above_hull_meV_per_atom": 31, "magnetic_order": "none"}, "notes_on_the_results": {"notes": ["Within 1.5 eV of the Fermi level the density of states, per eV and atom and averaged over about 0.1 eV, is highest (0.42) at −0.60 eV. Within 1.5 eV of the Fermi level it is lowest (0.29) at +0.60 eV."]}, "run_times": {"this_property": ["Our DFT code, r²SCAN single point with density of states (16 atoms, 243 k-points, 1,445-point k-mesh for the density of states): 86 s on 16 vCPUs (Intel Xeon)."]}}